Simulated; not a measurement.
{"material": "amorphous SiO₂/largely crystalline HfO₂ with an oxide layer of Ti, at 10.9×10¹⁴ cations/cm²", "family": "thinner and thicker dipole layers between amorphous silica and largely crystalline hafnia", "design": {"dopant": "Ti", "codopant": null, "share": 50, "cations": 12}, "added_cations_1e14_per_cm2": {"Ti": 10.88}, "method": "Learned potentials made this structure. NEP89 quenched the two films, and PET-MAD relaxed them, and then, with every mass set to 25 u, melted the middle of the stack at 5000 K, held it at 3200 K for 4.5 ps, cooled it to 1400 K in 9 ps and then to 100 K, and relaxed it. r²SCAN at 500 eV (PAW, Γ point, dipole correction) then relaxed it for up to 12 steps, towards 0.12 eV/Å. Atoms tagged 0 stayed where the potentials put them, and those tagged 2 moved as one body. The undoped stacks' and crystalline oxides' values were calculated beforehand in the DFT code, with the same PAW files. A threshold shift is the vacuum step of a blank, which is the same stack with a layer of HfO₂, less this stack's. The blank's layer has as many cations as this one. What HSE06 adds to the blank is taken from a blank with eight. No cell was tested for whether bonds still join the silica to the hafnia.", "check_against_measurements": "At this dose the method failed its check. With La, Al and Y, mean shifts from the blank were 0.37 V off, where predicting no shift gives 0.29, though the three came out in the measured order. From the stack with no layer, which wasn't the check's zero, they were 0.20 V off. The measured values were interpolated or scaled from other doses, and the other elements and quantities are unchecked at this one. Measured with Ti alone, in other stacks: about +0.25 V for 1 nm of its oxide (Maeng et al., Applied Physics Letters 96, 082905, 2010).", "limits": "There is no silicon channel, gate metal or fixed charge, and the layer was put at the interface by hand. The potentials have no explicit long-range electrostatics. PET-MAD's energies favour large dipoles more than r²SCAN's do, so it probably exaggerates differences between layers. The slab's free faces can set its gap. The melt's height is fixed by an assumed volume for each oxide, which the added thickness mostly repeats.", "note": "This is one small glass. Its step scatters from glass to glass by 0.6 to 1.2 V, depending on the layer, so only the mean of many is a prediction. A state's shares are as the DFT code divides it among the atoms, and another division would give other shares.", "zero_of_the_shifts": "The blank only adds HfO₂ to HfO₂, which should shift nothing, yet its vacuum step lies 0.41 ± 0.05 V from that of the stack with no layer, for an unknown cause. So the zero of these shifts is unsure by about that much, and those from the blank were mostly more negative than the measured ones. This layer's mean shift is negative from the blank and positive from the stack with no layer, so the calculation doesn't show which way it moves a threshold.", "threshold_shift_of_all_cells_V": {"mean": -0.198, "standard_error": 0.073, "cells": 126, "mean_from_the_stack_with_no_layer": 0.211}, "r2SCAN": {"vacuum_step_hafnia_less_silica_eV": 1.18, "slab_gap_eV": 2.845, "highest_filled_state_shares": {"O": 0.95, "Si": 0.0, "Hf": 0.04, "Ti": 0.0}, "lowest_empty_state_shares": {"O": 0.2, "Si": 0.01, "Hf": 0.01, "Ti": 0.78}, "threshold_shift_V": -2.248, "largest_force_left_eV_per_angstrom": 0.095, "dopants": {"Ti": {"effective_coordination_number": 4.39, "oxygen_bond_angstrom": 1.868, "share_of_its_oxygens_on_Si": 0.3, "share_of_its_oxygens_on_Hf": 0.5}}, "Si_O_Si_bridges": 42, "oxygens_on_one_Si": 12, "O_O_bonds": 0}, "structure_from_the_learned_potentials": {"cell_angstrom": [10.5, 10.5, 30.0], "elements": "O O Si O Si O Si O O O O Si O Si O O Si O O O O O O Si O O O O Si O O O Si Si Si O O Si O O Si O Si O O Si Si O O Si O Si Si O Si Si O O O O O O O O O O O Si O O Si Si Hf O O Hf O Hf Hf O O O O O O Hf O Hf O O O O O Hf Hf O Hf Hf O O Hf Hf O O Hf Hf Hf O O Hf O Hf O O O O O O Hf Hf O O O Hf O Hf O O O O O O O O O O O O Hf O O O Hf Hf O Ti O O Ti O Ti O O O O O O Ti Ti O Ti Ti O O O O Ti O Ti O O O Ti O O Ti O O O Ti", "tags": "111000110001001010101111110011110111101001001100010100001011100110110101222222112212222211212222122111211211212111222212121211211121111121121121111111111111111111111111111111111111", "positions_angstrom": [[7.058, 3.037, 10.346], [4.589, 9.331, 12.222], [3.375, 9.697, 11.224], [10.055, 2.446, 8.954], [4.059, 4.326, 6.004], [10.076, 6.903, 7.796], [5.86, 8.333, 11.867], [8.006, 2.176, 12.432], [9.13, 8.247, 5.917], [6.52, 6.773, 7.759], [8.006, 0.011, 5.849], [5.318, 1.939, 14.18], [5.602, 4.932, 5.938], [1.937, 6.441, 5.696], [10.304, 2.932, 11.297], [5.473, 0.71, 6.586], [10.253, 7.058, 13.243], [7.048, 4.171, 7.991], [9.716, 6.764, 11.73], [9.766, 10.467, 7.702], [8.878, 0.773, 10.264], [5.943, 8.256, 10.14], [3.104, 8.269, 10.43], [3.893, 1.665, 9.267], [5.372, 2.071, 8.685], [0.674, 7.357, 9.734], [3.003, 5.303, 5.158], [2.064, 6.485, 7.321], [9.348, 1.64, 11.619], [0.092, 8.601, 13.379], [1.362, 4.306, 9.252], [7.052, 9.573, 12.056], [3.913, 1.186, 6.43], [9.632, 6.727, 10.116], [6.712, 2.859, 8.83], [6.5, 4.574, 12.354], [8.017, 3.664, 20.862], [9.46, 9.825, 6.212], [3.626, 5.79, 9.606], [7.665, 1.368, 8.044], [1.809, 9.397, 5.953], [8.299, 7.518, 9.514], [6.841, 5.403, 6.935], [6.835, 9.361, 7.962], [5.604, 3.45, 14.711], [10.462, 3.755, 9.861], [6.793, 7.977, 8.818], [0.389, 10.054, 5.428], [3.007, 0.001, 5.721], [3.493, 6.754, 10.908], [3.948, 2.685, 5.712], [2.965, 4.445, 9.021], [1.074, 7.456, 8.156], [0.328, 6.162, 5.391], [9.141, 1.09, 8.718], [9.542, 6.713, 6.269], [2.399, 5.982, 11.802], [3.537, 4.511, 7.484], [3.897, 0.394, 10.209], [9.041, 6.534, 14.211], [9.52, 5.078, 9.81], [3.166, 1.264, 7.876], [1.465, 8.93, 7.516], [6.589, 5.809, 15.118], [6.586, 0.876, 14.573], [2.218, 7.992, 5.191], [9.665, 0.451, 12.642], [6.68, 3.041, 11.971], [8.254, 5.712, 6.156], [3.436, 3.097, 9.835], [6.946, 0.243, 7.092], [2.351, 5.445, 13.346], [9.819, 8.878, 24.405], [2.815, 2.38, 22.836], [8.064, 4.784, 24.831], [8.067, 0.97, 23.316], [9.813, 2.383, 22.833], [4.566, 0.97, 23.319], [4.534, 5.244, 19.415], [8.209, 1.2, 21.11], [2.815, 7.628, 22.82], [1.067, 10.022, 24.837], [7.848, 9.054, 20.65], [8.07, 10.027, 24.837], [9.817, 5.101, 23.017], [6.317, 8.879, 24.409], [6.315, 10.355, 23.027], [1.068, 6.216, 23.299], [6.432, 0.902, 19.394], [1.104, 3.837, 20.996], [4.563, 10.026, 24.842], [1.62, 3.355, 16.392], [9.822, 7.629, 22.817], [2.817, 3.634, 24.418], [6.316, 3.637, 24.413], [8.065, 2.341, 24.788], [2.784, 2.623, 20.77], [9.815, 3.635, 24.415], [9.818, 10.355, 23.021], [6.966, 2.318, 16.795], [4.517, 10.468, 19.435], [6.077, 4.156, 16.63], [4.568, 2.339, 24.793], [9.857, 3.772, 14.879], [6.186, 7.827, 20.688], [1.067, 0.969, 23.315], [8.029, 5.034, 19.404], [8.722, 7.45, 16.491], [1.067, 7.58, 24.775], [9.641, 7.849, 20.763], [1.067, 4.778, 24.833], [1.019, 5.212, 19.502], [4.381, 3.157, 17.103], [3.085, 1.49, 19.148], [6.317, 5.102, 23.011], [8.07, 7.586, 24.771], [6.312, 2.381, 22.832], [2.818, 5.099, 23.019], [2.76, 7.951, 20.69], [8.067, 6.219, 23.297], [7.919, 10.329, 17.623], [4.568, 4.783, 24.833], [8.113, 6.453, 21.182], [2.816, 8.877, 24.407], [1.13, 1.319, 21.204], [9.41, 5.369, 15.917], [1.062, 2.336, 24.79], [4.517, 6.481, 21.135], [2.632, 3.972, 18.978], [5.483, 8.629, 18.8], [6.319, 7.632, 22.818], [0.898, 8.995, 20.686], [6.265, 3.87, 18.958], [0.38, 6.046, 17.08], [4.04, 1.177, 14.746], [2.225, 0.795, 16.936], [4.57, 7.585, 24.771], [6.38, 6.308, 19.398], [6.302, 2.521, 20.649], [2.817, 10.353, 23.024], [0.976, 6.504, 21.144], [4.563, 1.226, 21.182], [4.567, 6.218, 23.298], [9.931, 2.489, 20.686], [5.461, 2.117, 12.514], [7.484, 7.695, 14.988], [3.605, 8.521, 16.634], [4.555, 3.746, 20.818], [5.015, 7.736, 17.235], [2.04, 3.878, 13.491], [3.327, 10.34, 15.959], [2.776, 6.501, 19.272], [0.886, 8.968, 17.459], [8.248, 9.308, 14.497], [9.99, 0.946, 19.234], [6.485, 7.486, 13.232], [6.231, 8.424, 16.019], [2.819, 2.581, 17.539], [7.846, 0.02, 13.315], [2.341, 9.556, 14.593], [0.994, 2.995, 14.745], [8.266, 0.03, 19.433], [9.891, 3.959, 19.178], [9.609, 9.021, 19.03], [2.042, 10.26, 11.893], [4.892, 5.827, 17.371], [1.105, 10.133, 13.492], [4.882, 6.806, 11.757], [10.109, 7.699, 17.605], [9.741, 6.545, 19.191], [1.017, 6.218, 13.882], [8.003, 4.874, 17.25], [5.616, 5.715, 13.541], [3.832, 5.741, 13.987], [4.533, 9.052, 21.012], [6.622, 0.628, 16.66], [4.905, 0.263, 17.245], [2.727, 9.45, 19.24], [0.87, 1.28, 14.321], [0.891, 9.977, 19.009]]}, "structure_after_r2SCAN": {"cell_angstrom": [10.5, 10.5, 30.0], "elements": "O O Si O Si O Si O O O O Si O Si O O Si O O O O O O Si O O O O Si O O O Si Si Si O O Si O O Si O Si O O Si Si O O Si O Si Si O Si Si O O O O O O O O O O O Si O O Si Si Hf O O Hf O Hf Hf O O O O O O Hf O Hf O O O O O Hf Hf O Hf Hf O O Hf Hf O O Hf Hf Hf O O Hf O Hf O O O O O O Hf Hf O O O Hf O Hf O O O O O O O O O O O O Hf O O O Hf Hf O Ti O O Ti O Ti O O O O O O Ti Ti O Ti Ti O O O O Ti O Ti O O O Ti O O Ti O O O Ti", "tags": "111000110001001010101111110011110111101001001100010100001011100110110101222222112212222211212222122111211211212111222212121211211121111121121121111111111111111111111111111111111111", "positions_angstrom": [[7.103, 3.091, 10.318], [4.537, 9.336, 12.211], [3.331, 9.704, 11.211], [10.055, 2.446, 8.954], [4.059, 4.326, 6.004], [10.076, 6.903, 7.796], [5.826, 8.354, 11.863], [8.057, 2.277, 12.409], [9.13, 8.247, 5.917], [6.52, 6.773, 7.759], [8.006, 0.011, 5.849], [5.344, 2.048, 14.084], [5.602, 4.932, 5.938], [1.937, 6.441, 5.696], [10.366, 2.915, 11.28], [5.473, 0.71, 6.586], [10.228, 7.111, 13.264], [7.048, 4.171, 7.991], [9.706, 6.799, 11.742], [9.766, 10.467, 7.702], [8.862, 0.786, 10.258], [5.938, 8.261, 10.128], [3.07, 8.271, 10.417], [3.893, 1.662, 9.275], [5.377, 2.073, 8.697], [0.666, 7.36, 9.729], [3.003, 5.303, 5.158], [2.064, 6.485, 7.321], [9.358, 1.662, 11.611], [0.071, 8.654, 13.378], [1.354, 4.304, 9.193], [7.0, 9.605, 12.037], [3.913, 1.186, 6.43], [9.626, 6.736, 10.138], [6.714, 2.863, 8.832], [6.568, 4.673, 12.299], [7.868, 3.758, 20.784], [9.46, 9.825, 6.212], [3.606, 5.8, 9.595], [7.665, 1.368, 8.044], [1.809, 9.397, 5.953], [8.302, 7.517, 9.501], [6.841, 5.403, 6.935], [6.835, 9.361, 7.962], [5.607, 3.571, 14.603], [10.474, 3.758, 9.858], [6.793, 7.977, 8.818], [0.389, 10.054, 5.428], [3.007, 0.001, 5.721], [3.462, 6.76, 10.908], [3.948, 2.685, 5.712], [2.96, 4.449, 9.022], [1.074, 7.456, 8.156], [0.328, 6.162, 5.391], [9.141, 1.09, 8.718], [9.542, 6.713, 6.269], [2.368, 5.963, 11.777], [3.537, 4.511, 7.484], [3.898, 0.379, 10.187], [9.017, 6.605, 14.23], [9.539, 5.084, 9.828], [3.166, 1.264, 7.876], [1.465, 8.93, 7.516], [6.527, 5.902, 15.094], [6.611, 1.001, 14.501], [2.218, 7.992, 5.191], [9.628, 0.45, 12.607], [6.744, 3.139, 11.94], [8.254, 5.712, 6.156], [3.424, 3.098, 9.827], [6.946, 0.243, 7.092], [2.317, 5.465, 13.34], [9.671, 8.967, 24.34], [2.668, 2.469, 22.771], [7.916, 4.873, 24.766], [7.92, 1.059, 23.251], [9.666, 2.472, 22.768], [4.418, 1.059, 23.254], [4.386, 5.357, 19.364], [8.061, 1.297, 21.05], [2.668, 7.717, 22.754], [0.919, 10.111, 24.772], [7.681, 9.15, 20.61], [7.922, 10.116, 24.772], [9.67, 5.19, 22.952], [6.17, 8.968, 24.344], [6.168, 10.444, 22.962], [0.921, 6.305, 23.234], [6.281, 1.005, 19.349], [0.98, 3.924, 20.914], [4.416, 10.115, 24.777], [1.404, 3.508, 16.395], [9.674, 7.718, 22.752], [2.67, 3.723, 24.352], [6.169, 3.726, 24.348], [7.917, 2.43, 24.723], [2.656, 2.715, 20.697], [9.668, 3.724, 24.35], [9.671, 10.444, 22.956], [6.86, 2.44, 16.751], [4.368, 10.57, 19.37], [5.985, 4.273, 16.592], [4.421, 2.428, 24.728], [9.75, 3.873, 14.795], [6.035, 7.926, 20.637], [0.92, 1.058, 23.25], [7.888, 5.151, 19.352], [8.62, 7.53, 16.492], [0.919, 7.669, 24.71], [9.485, 7.928, 20.723], [0.92, 4.867, 24.768], [0.896, 5.328, 19.436], [4.244, 3.284, 16.922], [2.989, 1.629, 19.025], [6.169, 5.191, 22.946], [7.922, 7.675, 24.705], [6.165, 2.47, 22.767], [2.671, 5.188, 22.954], [2.628, 8.06, 20.653], [7.92, 6.308, 23.232], [7.796, 10.43, 17.588], [4.421, 4.872, 24.768], [7.974, 6.536, 21.112], [2.669, 8.966, 24.342], [1.004, 1.38, 21.078], [9.378, 5.446, 15.933], [0.915, 2.424, 24.725], [4.369, 6.588, 21.067], [2.541, 4.106, 18.912], [5.335, 8.736, 18.742], [6.171, 7.72, 22.753], [0.742, 9.084, 20.72], [6.114, 3.981, 18.872], [0.323, 6.203, 17.06], [4.072, 1.261, 14.604], [2.221, 0.987, 16.717], [4.423, 7.674, 24.705], [6.24, 6.421, 19.33], [6.148, 2.632, 20.59], [2.669, 10.442, 22.958], [0.832, 6.592, 21.074], [4.396, 1.329, 21.103], [4.42, 6.306, 23.233], [9.786, 2.619, 20.624], [5.502, 2.217, 12.419], [7.403, 7.751, 15.01], [3.481, 8.665, 16.604], [4.422, 3.857, 20.761], [4.878, 7.838, 17.192], [1.984, 3.906, 13.497], [3.33, 10.468, 15.857], [2.642, 6.641, 19.206], [0.736, 9.194, 17.491], [8.197, 9.358, 14.486], [9.809, 1.082, 19.185], [6.451, 7.513, 13.214], [6.106, 8.505, 15.956], [2.706, 2.728, 17.447], [7.821, 0.046, 13.295], [2.376, 9.637, 14.464], [0.867, 3.067, 14.732], [8.1, 0.137, 19.424], [9.757, 4.082, 19.126], [9.47, 9.151, 19.043], [1.984, 10.304, 11.815], [4.771, 5.929, 17.31], [1.08, 10.202, 13.457], [4.856, 6.818, 11.734], [10.035, 7.859, 17.588], [9.611, 6.664, 19.127], [1.005, 6.275, 13.871], [7.918, 4.973, 17.201], [5.594, 5.735, 13.513], [3.802, 5.771, 13.955], [4.404, 9.161, 20.955], [6.55, 0.744, 16.603], [4.836, 0.365, 17.16], [2.558, 9.607, 19.26], [0.776, 1.339, 14.287], [0.708, 10.132, 19.136]]}, "run_times": ["melt and quench of 2 cells with the learned potential PET-MAD, 64 runs (180 atoms): 2,387 to 5,662 s each on 4 vCPUs (AMD EPYC, Intel Xeon).", "r²SCAN relaxation, 128 runs (180 atoms): 97 to 650 s each on 16 vCPUs (AMD EPYC, Intel Xeon).", "HSE06 single point, 4 runs (180 atoms): 464 to 600 s each on 16 vCPUs (AMD EPYC)."]}